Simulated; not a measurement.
{"formula": "CoGa2", "space_group": "I4/mmm", "property": "plasma frequency and Fermi velocity", "method": {"name": "r²SCAN", "program": "The DFT code and BoltzTraP2 26.3.1", "known_error": "In our tests on 28 metals, its plasma frequencies missed the measured ones by 13% in the median and were mostly too high, most of all in the magnets Fe and FeSn, at 1.7 and 2.6 times the measured."}, "notes": ["BoltzTraP2 interpolated the bands from 1352 irreducible k-points. The sums over the Fermi surface are at 300 K, without spin–orbit coupling, averaged over magnetic domains. The plasma frequency is Drude's, unscreened. All electrons are taken to have one mean free path λ, which isn't calculated. Correlations that make electrons heavier are left out.", "These are the figures of the magnetic order that is given, and can change much with that order.", "The remaining notes are on the crystal's structure and ground state.", "r²SCAN puts the magnetic metals Cr, Fe and Co too low in energy beside many of their compounds, so one that has been made can seem unstable, most of all where that element is among its competing phases.", "r²SCAN can give a metal moments that are too large, or that the real one lacks, and can choose the wrong order."], "values": {"plasma_frequency_eV": 2.86, "rms_fermi_velocity_1e5_m_per_s": 3.51, "resistivity_times_mean_free_path_1e-16_ohm_m2": 24.1, "lowest_plasma_frequency_eV": 2.21, "highest_plasma_frequency_eV": 3.14, "resistivity_times_mean_free_path_along_best_axis_1e-16_ohm_m2": 20.5, "resistivity_times_mean_free_path_along_worst_axis_1e-16_ohm_m2": 37.2}, "structure": {"cell": {"a": 3.96, "c": 11.291}, "sites": [["Co", "4e", 0, 0, 0.1167], ["Ga", "4c", 0, 0.5, 0], ["Ga", "4d", 0, 0.5, 0.25]], "relaxed_in": "r²SCAN", "starting_structure": "a calculated one from the Alexandria database"}, "ground_state": {"method": "r²SCAN", "program": "dft", "energy_above_hull_meV_per_atom": 67, "magnetic_order": "antiferromagnetic"}, "notes_on_the_results": {"notes": ["The plasma frequency is 3.14 eV in the ab plane and 2.21 along c, with a root mean square of 2.86. On their own k-mesh, these sums have 0.38 states per eV and atom at the Fermi level.", "The resistivity times λ is 20.5 × 10⁻¹⁶ Ω m² in the ab plane and 37.2 along c, with a harmonic mean of 24.1.", "The remaining notes are on the crystal's structure and ground state.", "The crystal lies 67 meV per atom above another structure of this formula, one built by analogy with a form of CoZnGa, in space group P4/mmm."]}, "run_times": {"this_property": ["r²SCAN single point with band energies, 8 runs (12 atoms, 600 k-points, spin-polarised): from 26 s (bands at 84 k-points) to 53 s (bands at 676 k-points) on 16 vCPUs (AMD EPYC), summing to 5.8 min.", "BoltzTraP2, band interpolation and Boltzmann transport, 4 runs (12 atoms): from 5 s (14 bands, 84 irreducible k-points) to 14 s (16 bands, 1,352 irreducible k-points) on 4 vCPUs (AMD EPYC), summing to 33 s.", "Together these used 95 vCPU-minutes."]}}